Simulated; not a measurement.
{"formula": "CsSbO2", "space_group": "C2/c", "property": "infrared spectrum", "method": {"name": "r²SCAN, from the harmonic vibrations at Γ and the Born charges", "program": "dft", "known_error": "In our tests of r²SCAN on 200 measured infrared and Raman lines of 41 crystals, half of the frequencies were within 1.6% and nine in ten within 7%, soft ones worst, but no intensity was compared with a measurement."}, "notes": ["By symmetry, the optical modes are 5Ag + 7Bg, seen in Raman spectra alone; and 4Au + 5Bu, seen in infrared spectra alone.", "Only a few kinds of bond are examined in naming a mode's motion, so it may also stretch others.", "The lines are at their harmonic, transverse frequencies. Stability away from Γ wasn't calculated. Intensities are areas, averaged over directions and for a mole of the formula as it's written. A relative one has the largest as 100, and is null where symmetry forbids the line. Brackets give the direction of the field that is absorbed. Only the main shares of the kinetic energy are given.", "The values leave out spin–orbit coupling.", "The remaining notes are on the crystal's structure and ground state.", "The gap in r²SCAN is typically 20 to 30% too narrow, by our tests."], "structure": {"cell": {"a": 8.119, "b": 10.004, "c": 5.583, "beta": 121.77}, "sites": [["Cs", "4e", 0, 0.1478, 0.25], ["Sb", "4e", 0, 0.5797, 0.25], ["O", "8f", 0.1706, 0.4577, 0.2012]], "relaxed_in": "r²SCAN", "starting_structure": "a measured one from the Crystallography Open Database"}, "values": {"infrared_active_lines": 9, "strongest_line_cm-1": 277, "its_intensity_km_per_mol": 1147, "total_intensity_km_per_mol": 2037, "highest_polar_longitudinal_frequency_cm-1": 654, "lines": [{"frequency_cm-1": 49, "symmetry": "Bg", "relative_intensity": null, "raman_active": true, "kinetic_energy": "Sb 63%, O 33%"}, {"frequency_cm-1": 57, "symmetry": "Bg", "relative_intensity": null, "raman_active": true, "kinetic_energy": "Cs 98%"}, {"frequency_cm-1": 67, "symmetry": "Bu (⊥ b)", "relative_intensity": 1, "raman_active": false, "kinetic_energy": "Cs 53%, Sb 39%"}, {"frequency_cm-1": 69, "symmetry": "Ag", "relative_intensity": null, "raman_active": true, "kinetic_energy": "Cs 100%"}, {"frequency_cm-1": 71, "symmetry": "Au (∥ b)", "relative_intensity": 2, "raman_active": false, "kinetic_energy": "Cs 54%, Sb 36%"}, {"frequency_cm-1": 81, "symmetry": "Bg", "relative_intensity": null, "raman_active": true, "kinetic_energy": "Cs 97%"}, {"frequency_cm-1": 89, "symmetry": "Bu (⊥ b)", "relative_intensity": 3, "raman_active": false, "kinetic_energy": "Cs 52%, Sb 36%"}, {"frequency_cm-1": 137, "symmetry": "Bu (⊥ b)", "relative_intensity": 7, "raman_active": false, "kinetic_energy": "O 91%"}, {"frequency_cm-1": 160, "symmetry": "Bg", "relative_intensity": null, "raman_active": true, "kinetic_energy": "O 65%, Sb 34%"}, {"frequency_cm-1": 177, "symmetry": "Ag", "relative_intensity": null, "raman_active": true, "kinetic_energy": "O 67%, Sb 32%"}, {"frequency_cm-1": 218, "symmetry": "Bg", "relative_intensity": null, "raman_active": true, "kinetic_energy": "Sb 89%"}, {"frequency_cm-1": 223, "symmetry": "Ag", "relative_intensity": null, "raman_active": true, "kinetic_energy": "Sb 62%, O 38%"}, {"frequency_cm-1": 277, "symmetry": "Bu (⊥ b)", "relative_intensity": 100, "raman_active": false, "kinetic_energy": "O 82%, Sb 18%", "motion": "stretches Sb–O"}, {"frequency_cm-1": 317, "symmetry": "Au (∥ b)", "relative_intensity": 6, "raman_active": false, "kinetic_energy": "O 91%"}, {"frequency_cm-1": 403, "symmetry": "Au (∥ b)", "relative_intensity": 2, "raman_active": false, "kinetic_energy": "O 97%", "motion": "stretches Sb–O"}, {"frequency_cm-1": 415, "symmetry": "Ag", "relative_intensity": null, "raman_active": true, "kinetic_energy": "O 100%", "motion": "stretches Sb–O"}, {"frequency_cm-1": 424, "symmetry": "Bg", "relative_intensity": null, "raman_active": true, "kinetic_energy": "O 97%", "motion": "stretches Sb–O"}, {"frequency_cm-1": 539, "symmetry": "Bu (⊥ b)", "relative_intensity": 39, "raman_active": false, "kinetic_energy": "O 84%, Sb 16%", "motion": "stretches Sb–O"}, {"frequency_cm-1": 576, "symmetry": "Bg", "relative_intensity": null, "raman_active": true, "kinetic_energy": "O 91%", "motion": "stretches Sb–O"}, {"frequency_cm-1": 611, "symmetry": "Ag", "relative_intensity": null, "raman_active": true, "kinetic_energy": "O 95%", "motion": "stretches Sb–O"}, {"frequency_cm-1": 626, "symmetry": "Au (∥ b)", "relative_intensity": 17, "raman_active": false, "kinetic_energy": "O 90%", "motion": "stretches Sb–O"}]}, "ground_state": {"method": "r²SCAN", "program": "dft", "energy_above_hull_meV_per_atom": 0, "magnetic_order": "none"}, "notes_on_the_results": {"notes": ["The Born charges, as means over directions and each element's atoms, are 1.36 for Cs, 2.62 for Sb and −1.99 for O. A line's dipole needn't follow from the mean Born charges, since their principal values run from 1.11 to 1.64 for Cs, from 1.60 to 4.63 for Sb and from −3.18 to −1.03 for O."]}, "run_times": {"this_property": ["r²SCAN DFPT Γ-point phonons, permittivity and Born charges with their ground state (8 atoms, 80 k-points, further k-points of its own for the field's response): 22 s on 16 vCPUs (AMD EPYC)."]}}